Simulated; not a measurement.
{"formula": "Na4Ca2SnP4", "space_group": "Cc", "property": "Bader charges", "method": {"name": "r²SCAN+rVV10, with Bader's analysis of the density", "program": "our DFT code", "known_error": "In our tests on over 100 crystals, our DFT code's and VASP's mean charges of an element differed by 0.01 e in the median, and by about 0.3 e at most, in perchlorates, where our DFT code's match a calculation with all the electrons."}, "notes": ["Sites are numbered by element in the order of the structure's list, and are given only where an element's atoms differ by 0.05 e or more.", "A Bader charge is not an oxidation state: in a salt it's usually smaller, and in an alloy it also counts how the atoms share the space.", "Our own script averages the atoms' charges, and gives any maximum of the density on a bond between two like atoms of a non-metal or metalloid to those atoms.", "The values leave out spin–orbit coupling.", "The remaining notes are on the crystal's structure and ground state.", "The gap in r²SCAN+rVV10 is typically 20 to 30% too narrow, by our tests."], "values": {"mean_charges_e": {"Na": 0.82, "Ca": 1.43, "Sn": 0.79, "P": -1.73}, "charges_of_unlike_sites_e": {"P1": -1.7, "P2": -1.76, "P3": -1.7, "P4": -1.76}, "mean_basin_volumes_Å3": {"Na": 10.6, "Ca": 14.8, "Sn": 20.3, "P": 43.1}}, "structure": {"cell": {"a": 9.33, "b": 16.184, "c": 7.074, "beta": 92.34}, "sites": [["Na", "4a", 0, 0.0726, 0], ["Na", "4a", 0.0786, 0.4241, 0.5525], ["Na", "4a", 0.0862, 0.231, 0.6968], ["Na", "4a", 0.2945, 0.3556, 0.0249], ["Ca", "4a", 0.2838, 0.0265, 0.6963], ["Ca", "4a", 0.4967, 0.236, 0.7055], ["Sn", "4a", 0.296, 0.1671, 0.3157], ["P", "4a", 0.0058, 0.4107, 0.955], ["P", "4a", 0.0725, 0.0916, 0.4075], ["P", "4a", 0.2843, 0.3114, 0.4295], ["P", "4a", 0.294, 0.1617, 0.96]], "relaxed_in": "r²SCAN+rVV10", "starting_structure": "a calculated one from the Materials Project"}, "ground_state": {"method": "r²SCAN+rVV10", "program": "our DFT code", "energy_above_hull_meV_per_atom": 0, "magnetic_order": "none"}, "run_times": {"this_property": ["Our DFT code, r²SCAN+rVV10 single point with Bader charges (22 atoms, 80 k-points): 73 s on 16 vCPUs (Intel Xeon)."]}}